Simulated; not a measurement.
{"formula": "KVI4", "space_group": "P-1", "property": "refractive index and optical absorption", "method": {"name": "r²SCAN+U+rVV10 by independent particles, moved to HSE06's gap, without excitons, local fields, phonons or spin–orbit coupling", "program": "dft", "known_error": "We have no test on magnets, and in our tests on 54 other crystals with direct gaps over 1.2 eV, it missed the refractive index measured below the gap by 3% on average."}, "notes": ["In a magnet one shift for all transitions is crude, and those within an ion's own shell, which colour many such crystals, are missing. Local fields would lower the index and the absorption most for light polarised perpendicular to its layers. In our tests on four layered semiconductors, that index less the one within the layers was 0.2 to 0.6 too high, so a large birefringence may be half the real one, and a small one many times too small or of the wrong sign. If p, d or f levels of I form a band edge, spin–orbit coupling mixes them, which can brighten a weak or forbidden transition, though not one that parity forbids, and can shrink the spread between polarisations.", "HSE06 can hold up moments and open a false gap in a compound that is really a metal, as many with one d electron or a mixed valence are.", "The onsets share the error of HSE06's gap. In our tests on 44 magnetic insulators of 3d metals, HSE06 missed the measured gap, mostly an edge of absorption, by 0.7 eV on average, and was usually too wide.", "The remaining notes are on the crystal's structure and ground state.", "The crystal's structure is within 0.1 Å of space group C2/m.", "In our tests on five chlorides and bromides, the gap in r²SCAN with a U was up to 1.5 eV too narrow.", "With spin–orbit coupling a gap in r²SCAN+U+rVV10 is usually too narrow, so it needn't be nearer the real one than the gap without.", "r²SCAN+U+rVV10 can choose the wrong magnetic order, or give one to a crystal that really has none.", "With a U, an order of the d orbitals can distort a crystal far more than it really does."], "caution": "Some of these results are doubtful; see the notes after them.", "values": {"refractive_index_at_long_wavelengths": 2.23, "electronic_permittivity": 4.99, "refractive_index_at_589_nm": 2.13, "refractive_index_at_589_nm_by_polarisation": {"at 36° from a": 1.94, "at 59° from a": 2.17, "at 34° from b": 2.29}, "birefringence_at_long_wavelengths": 0.285, "birefringence_at_589_nm": 0.346, "abbe_number": null, "onset_of_direct_absorption_at_1_per_μm_eV": 1.64, "onset_above_band_gap_eV": 0.18, "onset_of_direct_absorption_at_10_per_μm_eV": 1.71, "direct_absorption_at_589_nm_per_μm": 4.9, "efficiency_of_an_ideal_solar_cell_0.5_μm_thick_by_direct_absorption_percent": 25.8}, "structure": {"cell": {"a": 4.156, "b": 7.004, "c": 8.567, "alpha": 106.71, "beta": 90.11, "gamma": 106.69}, "sites": [["K", "1a", 0, 0, 0], ["V", "1f", 0.5, 0, 0.5], ["I", "2i", 0.1205, 0.2365, 0.4185], ["I", "2i", 0.365, 0.7252, 0.188]], "relaxed_in": "r²SCAN+U+rVV10 (U = 1 eV on V)", "starting_structure": "a calculated one from the Alexandria database"}, "ground_state": {"method": "r²SCAN+U+rVV10", "program": "dft", "energy_above_hull_meV_per_atom": 63, "magnetic_order": "antiferromagnetic", "kind_of_order_is_decided_in_this_method": false}, "notes_on_the_results": {"notes": ["Every transition is moved up by 0.77 eV, which makes the least direct gap 1.64 eV, as in HSE06. The band gap in HSE06 is 1.46 eV, and without phonons nothing is absorbed between the two.", "The transition across r²SCAN+U+rVV10's least direct gap is weak: its Kane energy 2|p|²/m is 0.16 eV, as a mean over polarisations. The first transition at that point whose mean Kane energy is 1 eV or more lies 2.29 eV higher. But absorption is strong just above that gap, so the transition across the least direct gap doesn't describe the edge.", "Some polarisation reaches 1 per μm at 1.64 eV, and at 1.92 eV all of them do, a spread of 0.27 eV. The first polarisation lies at 38° from c and the last at 36° from b, 84° apart.", "Up to 9 eV, the mean ε₂, smoothed by 0.1 eV, has peaks of 2.9 at 1.8 eV and 3.2 at 4.9 eV.", "Light of 589 nm lies above the direct gap, so the index there is the real part of a complex one, which we haven't tested and which can change fast with the wavelength. The mean index rises by 0.1466 from 656 to 486 nm, for an Abbe number of 7.8, which doesn't count, since the crystal absorbs at or near those wavelengths.", "Sunlight (AM1.5G) offers 30.3 mA/cm² above the band gap of 1.46 eV, of which a film 500 nm thick on a mirror, with no reflection at its front, absorbs 24.1 by direct transitions. With only the radiative loss of a perfect absorber with that gap, a film's efficiency would be 25.8%.", "Spin–orbit coupling, which is left out, narrows the band gap by an estimated 0.24 eV, and may move the onsets by as much. The absorption at 589 nm could then be much stronger.", "The remaining notes are on the crystal's structure and ground state.", "The crystal's relaxation began in space group C2/m with 6 atoms in the primitive cell, and didn't keep that symmetry.", "The magnetic order is undecided, since the lowest states are too close to rank with confidence.", "The gap depends on the order: in r²SCAN+U+rVV10 and on the same k-points, another state, with a net moment of 2.0 μB per formula unit, has a gap that is 0.07 eV narrower."]}, "run_times": {"this_property": ["HSE06 single point with band energies (12 atoms, 18 k-points, bands at 8 k-points, spin-polarised): 69 s on 16 vCPUs (Intel Xeon).", "r²SCAN+U+rVV10 single point with independent-particle optics (12 atoms, 90 k-points, 177 bands, k·p interpolation between the k-points, spin-polarised): 83 s on 16 vCPUs (Intel Xeon).", "r²SCAN+U+rVV10 single point with independent-particle optics (12 atoms, 90 k-points, 1 k-point for the optics, 32 empty bands, spin-polarised): 3.0 min on 16 vCPUs (Intel Xeon).", "Together these used 89 vCPU-minutes."]}}